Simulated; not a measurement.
{"formula": "Ca2Cr2O5", "space_group": "Ima2", "property": "relaxed structure and formation energy", "method": {"name": "r²SCAN+U (U = 1 eV on Cr)", "program": "dft", "known_error": "On oxides and halides with a U in our tests, it missed measured formation enthalpies by 0.03 eV per atom and volumes by 1% on average. Its competing phases and elements may have used any of our builds. Put on one zero, their energies agreed within 0.13 meV per atom in nine of ten, but about one magnetic run in fifty ended in another state."}, "notes": ["A learned potential took the relaxation's first steps, and DFT finished it. No distortion of lower symmetry was looked for, except any that an order of spins or orbitals brings, so the crystal may be unstable against one.", "The hull is built from a list of measured and predicted phases of these elements, in the same method. Most of those were relaxed by a learned potential and then loosely by DFT, which in a few left the potential's cell as it was.", "The energies of the metals with a U, and of O₂, F₂ and Cl₂, each have a shift that is fitted to measured formation enthalpies.", "A label such as Cr1 counts that element's sites, in the structure's order.", "The formation energy is relative to fcc Ca, Cr's fitted energy and O₂'s fitted energy.", "Its gap is called direct or indirect in the zone of the magnetic cell, which is twice as large as the crystal's primitive cell and folds its bands.", "In our tests on oxides, the gap in r²SCAN with a U missed measured ones by 0.5 eV on average, and was about as often too wide as too narrow.", "r²SCAN+U can choose the wrong magnetic order, or give one to a crystal that really has none."], "caution": "Some of these results are doubtful; see the notes after them.", "structure": {"cell": {"a": 14.945, "b": 5.521, "c": 5.341}, "sites": [["Ca", "8c", 0.1039, 0.0213, 0], ["Cr", "4a", 0, 0, 0.4953], ["Cr", "4b", 0.25, 0.5663, 0.0489], ["O", "4b", 0.25, 0.6197, 0.4026], ["O", "8c", 0.013, 0.7483, 0.2466], ["O", "8c", 0.1357, 0.0576, 0.4855]], "relaxed_in": "r²SCAN+U (U = 1 eV on Cr)", "before_relaxation": {"source": "a calculated one from the Materials Project", "space_group": "Ima2", "cell": {"a": 15.077, "b": 5.631, "c": 5.44}, "sites": [["Ca", "8c", 0.1043, 0.0222, 0], ["Cr", "4a", 0, 0, 0.4912], ["Cr", "4b", 0.25, 0.5666, 0.0398], ["O", "4b", 0.25, 0.6164, 0.3971], ["O", "8c", 0.0157, 0.7449, 0.2463], ["O", "8c", 0.1358, 0.0625, 0.472]]}}, "values": {"formation_energy_eV_per_atom": -2.682, "energy_above_hull_meV_per_atom": 157, "band_gap_eV": 1.1, "gap_is_direct": false, "least_direct_gap_eV": 1.15, "density_g_per_cm3": 3.98, "volume_Å3_per_atom": 12.24, "magnetic_order": "antiferromagnetic", "kind_of_order_is_decided_in_this_method": true, "net_moment_μB_per_formula_unit": 0.0, "dimensions_of_bonding": 3, "is_polar": true, "nearest_neighbours_Å": {"Cr–O": 1.87, "Ca–O": 2.37}, "neighbours": {"Ca": "8 O at 2.37 to 2.80 Å [1 more O at 3.23 Å]", "Cr1": "6 O (4 at 1.93 and 2 at 2.05 Å) [CrO₆ octahedron]", "Cr2": "4 O (2 at 1.87, 1 at 1.90 and 1 at 1.91 Å) [CrO₄ tetrahedron, angles 104 to 132°]", "O1": "2 Cr at 1.90 and 1.91 Å (123° apart) and 2 Ca at 2.38 Å", "O2": "2 Cr at 1.93 Å (168° apart) and 4 Ca at 2.42 to 2.54 Å", "O3": "2 Cr at 1.87 and 2.05 Å (147° apart) and 3 Ca (1 at 2.37, 1 at 2.64 and 1 at 2.80 Å)"}, "shortest_distances_of_other_pairs_Å": {"Ca–Cr": 3.07, "Ca–Ca": 3.11, "Cr–Cr": 3.35}, "lowest_mixture_of_other_formulas": [{"formula": "CaCr2O4", "space_group": "Pnma", "share_of_atoms": 0.778, "formation_energy_eV_per_atom": -2.708, "structure_is_from": "the Materials Project"}, {"formula": "CaO", "space_group": "Fm-3m", "share_of_atoms": 0.222, "formation_energy_eV_per_atom": -3.293, "structure_is_from": "the Materials Project"}], "energy_above_that_mixture_meV_per_atom": 157}, "measured": ["The measured magnetic order is antiferromagnetic, at 10 K, by neutron diffraction, on a powder (Arevalo-Lopez and Attfield, Dalton Transactions, 2015).", "The measured Néel temperature is 220 K, by neutron diffraction and magnetic susceptibility, on a powder (Arevalo-Lopez and Attfield, Dalton Transactions, 2015).", "A real order can be non-collinear, or repeat over a longer distance than any of the few arrangements that are calculated."], "notes_on_the_results": {"notes": ["Through its 8 O, Ca shares faces with 3 Ca and 3 Cr, edges with 2 Cr, and corners with 9 Ca and 3 Cr. Through its 6 O, Cr1 shares faces with 6 Ca, edges with 2 Ca, and corners with 6 Cr (Cr–O–Cr 147 to 168°). Through its 4 O, Cr2 shares edges with 2 Ca, and corners with 6 Ca and 4 Cr (Cr–O–Cr 123 to 147°).", "Another structure of this formula, one from the Materials Project in space group Pbam, lies 4 meV per atom above the crystal, which counts as a tie, and its volume is about 5% smaller.", "The relaxed crystal is itself among the listed phases, one from the Materials Project, and the Materials Project or the COD lists a sample in its space group.", "Occupations of the d shells' natural orbitals, out of 1 for each spin, with U = 1 eV on Cr: Cr1, majority 0.98, 0.97 × 2, 0.32, 0.31 and minority 0.25, 0.21, 0.13, 0.12 × 2; Cr2, majority 0.98 × 2, 0.96, 0.32, 0.26 and minority 0.23, 0.21, 0.17, 0.14, 0.09.", "The electrons with a U may settle in several states, and this is the lowest that a search found in this cell."]}, "run_times": {"relaxation_and_ground_state": ["r²SCAN+U single point, 5 runs: from 22 s (18 atoms, 36 k-points, spin-polarised) to 67 s (36 atoms, 12 k-points, spin-polarised, light settings) on 4 vCPUs, summing to 4.0 min.", "r²SCAN+U single point, 15 runs (spin-polarised): from 15 s (18 atoms, 120 k-points, light settings) to 2.9 min (36 atoms, 100 k-points) on 16 vCPUs (Intel Xeon), summing to 13 min.", "r²SCAN+U search for the lowest filling of the orbitals, 2 runs (spin-polarised, light settings): 55 s (36 atoms, 9 k-points) and 2.0 min (18 atoms, 15 k-points) on 4 vCPUs (Intel Xeon).", "r²SCAN+U relaxation, 2 runs (spin-polarised, 6 steps): 31 s (18 atoms, 120 k-points) and 38 s (36 atoms, 24 k-points) on 16 vCPUs (Intel Xeon).", "r²SCAN+U single point with band energies, 2 runs (36 atoms, 100 k-points, spin-polarised): 2.3 min (bands at 29 k-points) and 2.8 min (bands at 48 k-points) on 16 vCPUs (Intel Xeon).", "Together these used 5.7 vCPU-hours."]}}